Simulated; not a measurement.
{"title": "HF breaking the Si–Ge back bond of (*Ge)(*Si)SiF₂, on Si₀.₅Ge₀.₅(100)-(2×1), with one F on each dimer atom (after 1 F₂), at site 2", "sort": "cleavage of a back bond", "process": "chemical etching, by neutral molecules or atoms in a vacuum, with no ions, light or solvent", "equation": "(*Ge)(*Si)SiF₂ + HF(g) → (*Si)SiF₃ + *GeH", "notation": "A star marks an atom that is bound to the rest of the solid, a dot a dangling bond, and (g) one molecule or atom in the gas.", "surface": "Si₀.₅Ge₀.₅(100)-(2×1), with one F on each dimer atom. It was made from the H-ended face, with F in place of each H. The surface had already been through (*Ge)(*GeF)(*Si)SiF + F₂(g) → (*Ge)(*Si)SiF₂ + *GeF₂. Each earlier step gave the lowest such product that a search found, whatever its barrier.", "molecules": ["HF, hydrogen fluoride"], "series": [{"series": "A molecule breaks one of a surface atom's bonds (the proton's relay: none; the surface: Si₀.₅Ge₀.₅(100)-(2×1), with one F on each dimer atom; the site: 2; the bond: to *Ge (a back bond); the atom's end groups: F₂; the atom's bonds to the solid: 2; the earlier steps: 1 × F₂)", "what_changes": "the etchant", "here": "HF"}, {"series": "A molecule breaks one of a surface atom's bonds (the etchant: HF; the proton's relay: none; the surface: Si₀.₅Ge₀.₅(100)-(2×1), with one F on each dimer atom; the site: 2; the atom's end groups: F₂; the atom's bonds to the solid: 2; the earlier steps: 1 × F₂; the kind of bond: one to the solid)", "what_changes": "the bond", "here": "to *Ge (a back bond)"}, {"series": "A molecule breaks one of a surface atom's bonds (the etchant: HF; the proton's relay: none; the atom's end groups: F₂; the atom's bonds to the solid: 2; the earlier steps: 1 × F₂; the kind of bond: one to the solid)", "what_changes": "the surface and its site, and where an atom has unlike bonds the one that breaks", "here": "Si₀.₅Ge₀.₅(100)-(2×1), with one F on each dimer atom; site 2; (*Ge)(*Si)SiF₂; bond to *Ge (a back bond)"}, {"series": "A molecule breaks one of a surface atom's bonds (the etchant: HF; the proton's relay: none; the surface: Si₀.₅Ge₀.₅(100)-(2×1), with one F on each dimer atom; the site: 2; the atom's end groups at first: F; the kind of bond: one to the solid; the earlier steps' gas: F₂)", "what_changes": "the number of earlier steps on that atom, and where an atom has unlike bonds the one that breaks", "here": "1, (*Ge)(*Si)SiF₂, bond to *Ge (a back bond)"}, {"series": "A molecule breaks one of a surface atom's bonds (the etchant: HX; the proton's relay: none; the surface: Si₀.₅Ge₀.₅(100)-(2×1), with one X on each dimer atom; the site: atom 49, (*Ge)(*Si)SiX₂; the bond: to *Ge (a back bond); the atom's end groups: X₂; the atom's bonds to the solid: 2; the earlier steps: 1 × X₂)", "what_changes": "the halogen X", "here": "F"}], "method": {"slab": "The slab was cut from the bulk crystal, with 7 atomic layers and an H-capped back. The lowest 2 layers and their H are held. For this record DFT relaxed all but the 32 held atoms of the slab's 82 (Ge₂₈Si₂₈H₁₆F₁₀), in a periodic cell of 11.07 by 11.07 Å at 90° (1.22 nm²) that is 25 Å high.", "dft": "Plane-wave PAW DFT, with a cutoff of 570 eV (around which the plane waves fade out), a 2×2 mesh of k-points shifted from Γ by 0.5 and 0.5 of a step, Gaussian smearing of 0.01 eV and a dipole correction. Each gas is one molecule in a box, at the same cutoff. Structures were converged on r²SCAN+rVV10's own forces, to 0.03 eV/Å unless a doubt says otherwise, by our optimiser, in which a learned potential only chooses the next point. Each energy is then a single point with a search for lower electronic states, magnetic ones included. The values in HSE06-D3(BJ), rev-vdW-DF2, RPBE and ωB97M-V are such single points on r²SCAN+rVV10's structures, and not those methods' own minima or saddles. RPBE has no dispersion term, so can put a state that dispersion binds, as it does a large adsorbed molecule, far too high.", "search": "Paths were searched with the potential PET-MAD (PET-MAD-S 1.6, learned from r²SCAN without spin), with D3(BJ) added. From 1 choice of reacting atoms it relaxed 112 poses with the bonds half made, tried to climb from 16 of them to saddles, and drove the bonds from 10 other starts, and found 19 paths, repeats included. 3 of the lowest paths were then tried in DFT. Each saddle has a negative curvature in DFT, and was followed down on both sides. A lower path, or another reaction altogether, may exist. Any barrier between the gas and the path's start wasn't searched for in DFT. Beside those counts, a second search from 40 new starts, with another learned potential, offered DFT one further path. The lowest product was also sought by a second search, from new starts. ", "clusters": "A value “on a cluster” is the slab's in ωB97M-V, plus the named method's less ωB97M-V's on H12F4Ge4Si2, which is cut from each structure around the reacting atoms, with H on its 11 cut bonds. A gas is its own cluster. Those runs are the DFT code's, all-electron and scalar-relativistic, with the functionals in x2c-TZVPPall with added diffuse functions, and with no counterpoise correction. CCSD(T) is on restricted Hartree–Fock orbitals, with a frozen core and frozen natural orbitals, in x2c-TZVPPall, and MP2 adds the step to x2c-QZVPPall with diffuse functions, without extrapolating. Whatever the cluster leaves out, such as most of a molecule's binding by dispersion, stays the hybrid's. As a test of the cut, the change from r²SCAN+rVV10 to ωB97M-V in the barrier differs by 0.04 eV between cluster and slab, or 4% of that value.", "zero_point_terms": "They are harmonic, from the vibrations of 11 atoms at and around the reacting bonds, with all the others held.", "warnings": "The optimiser's points go through the program's interface for dynamics, which can warn of a trajectory's energy whenever the search jumps to an unrelated structure. A real change of electronic state at a given structure shows against its single point, and is then listed as a doubt."}, "known_errors": ["Where 17 saddles from the same search were set against experiments, mostly for small molecules on silicon and metals, r²SCAN+rVV10's energy from the gas was off by 0.38 eV on average (70% of their mean size), and too low in 16. Against seven measured activation energies of eliminations from silanes, halodisilanes and germanes in the gas, r²SCAN+rVV10 with zero-point terms was off by 0.18 eV on average (8%), and missed our mark on the changes between like reactions (0.28 eV off, or about 100% of their mean size). On those molecules ωB97M-V (7%) and CCSD(T) (5%) met our marks. The highest step of one atom's removal didn't predict the measured activation energies of eight whole etches of Si and SiO₂, and missed our mark. Three of those, all by halogens or their atoms, had a stage for which no path to a stable product was found, and the other five were off by 0.8 eV on average (about 80%).", "In a random 44 steps with a whole barrier, a harder search from another seed moved that by a mean 0.04 eV (3%), and lowered no highest saddle by over 0.05 eV, but in two it found only a barrier 0.3 or 0.5 eV (5 or 48%) higher. Of eight with a partial or stray path, it lowered one by 1.05 eV (75% of those barriers' mean). Of 11 with no barrier, it gave a saddle in one. ", "Energies are electronic ones, extrapolated to no smearing, with no zero-point, thermal or entropy terms and no spin–orbit coupling. They hold for this slab and coverage, and the slab's size wasn't varied for this case.", "A surface that earlier steps prepared may not be in its lowest form. "], "doubts": ["The alloy is one random arrangement, with each layer half Ge and every dimer Si–Ge, whereas Ge gathers at a real face."], "reacting_bonds": {"mechanism_searched": "The reacting Si atom gains F, and the Ge atom from which it parts gains H.", "site_and_mechanism": "directly", "bonds_to_form": ["Si49–F83", "Ge41–H84"], "bonds_to_break": ["F83–H84", "Si49–Ge41"]}, "outcome": "Two saddles were found on the path. On the way other bonds change, and later change back (in intermediate 1, F80–H84 formed; in intermediate 2, Ge56–F80 parted). A proton is held on the way by the surface's own F, so the surface helps this path as a base or a relay would. The Si–Ge bond parts before saddle 2, as the proton makes a new HF with a Ge atom's F. That saddle, which sets the barrier, is this HF's splitting on Ge. ", "values": [{"quantity": "barrier", "definition": "The energy of saddle 2 less that of the path's start. It's the path's largest rise from a minimum to a later saddle.", "eV": {"r²SCAN+rVV10": 1.17, "CCSD(T) on a cluster": 1.38, "HSE06-D3(BJ)": 1.37, "rev-vdW-DF2": 1.14, "RPBE": 1.26, "ωB97M-V": 1.33}, "agreement": "The slab's 4 methods with dispersion span 0.23 eV, or 20% of r²SCAN+rVV10's value.", "zero_point_term_to_add_eV": {"r²SCAN+rVV10": -0.13}}, {"quantity": "saddle's energy from the gas", "definition": "The energy of saddle 2 less that of the reactants apart. It's negative where the saddle lies below the gas's level.", "eV": {"r²SCAN+rVV10": 0.63, "CCSD(T) on a cluster": 0.92, "HSE06-D3(BJ)": 0.96, "rev-vdW-DF2": 0.69, "RPBE": 1.18, "ωB97M-V": 0.82}, "agreement": "The slab's 4 methods with dispersion agree on the sign, and span 0.33 eV, or 52% of r²SCAN+rVV10's value. RPBE, without dispersion, has the same sign as r²SCAN+rVV10.", "zero_point_term_to_add_eV": {"r²SCAN+rVV10": -0.06}}, {"quantity": "reverse barrier", "definition": "The energy of saddle 2 less that of the path's end. It's the largest such rise on the way back from the path's end.", "eV": {"r²SCAN+rVV10": 1.74, "CCSD(T) on a cluster": 1.98, "HSE06-D3(BJ)": 1.79, "rev-vdW-DF2": 1.54, "RPBE": 1.62, "ωB97M-V": 1.92}, "agreement": "The slab's 4 methods with dispersion span 0.38 eV, or 22% of r²SCAN+rVV10's value.", "zero_point_term_to_add_eV": {"r²SCAN+rVV10": -0.08}}, {"quantity": "adsorption energy", "definition": "The energy of the path's start less that of the reactants apart. It's negative where the gas binds, before it reacts. Only places near the reacting sites were searched.", "eV": {"r²SCAN+rVV10": -0.54, "CCSD(T) on a cluster": -0.46, "HSE06-D3(BJ)": -0.42, "rev-vdW-DF2": -0.44, "RPBE": -0.08, "ωB97M-V": -0.51}, "agreement": "The slab's 4 methods with dispersion agree on the sign, and span 0.12 eV, or 22% of r²SCAN+rVV10's value. RPBE, without dispersion, has the same sign as r²SCAN+rVV10.", "zero_point_term_to_add_eV": {"r²SCAN+rVV10": 0.08}}, {"quantity": "reaction energy", "definition": "The energy of the path's end less that of the reactants apart. It's negative where the step releases energy. The product is the minimum in which this path ends, and may not be the lowest.", "eV": {"r²SCAN+rVV10": -1.11, "CCSD(T) on a cluster": -1.06, "HSE06-D3(BJ)": -0.84, "rev-vdW-DF2": -0.85, "RPBE": -0.44, "ωB97M-V": -1.09}, "agreement": "The slab's 4 methods with dispersion agree on the sign, and span 0.27 eV, or 24% of r²SCAN+rVV10's value. RPBE, without dispersion, has the same sign as r²SCAN+rVV10.", "zero_point_term_to_add_eV": {"r²SCAN+rVV10": 0.03}}], "rate_constants": {"about": "log₁₀ of rates in s⁻¹ over one saddle at one site, by harmonic transition-state theory. Each takes its method's energies, and r²SCAN+rVV10's quantum vibrations of the atoms that the zero-point terms cover, with those under 50 cm⁻¹ raised to that. The spread is that of the methods with dispersion. It isn't the whole error, since tunnelling, other paths, anharmonic motion and the other atoms' entropy are left out. None is given where a barrier is too low for the theory, or from a molecule that the method binds by under 3kT. They haven't been checked against measurements, and aren't rates of growth or etching.", "tables": [{"of": "From the gas over saddle 2. It's for a free site and an ideal gas at 1 Torr, and holds while adsorbed molecules mostly desorb again. None is given where they would mostly fill the site.", "rates": [{"celsius": 25, "log10_per_second": {"r²SCAN+rVV10": -6.7, "CCSD(T) on a cluster": -11.5, "HSE06-D3(BJ)": -12.2, "rev-vdW-DF2": -7.7, "RPBE": -16.0, "ωB97M-V": -9.9}, "spread_in_decades": 5.5}, {"celsius": 250, "log10_per_second": {"r²SCAN+rVV10": -2.6, "CCSD(T) on a cluster": -5.4, "HSE06-D3(BJ)": -5.8, "rev-vdW-DF2": -3.2, "RPBE": -7.9, "ωB97M-V": -4.5}, "spread_in_decades": 3.2}, {"celsius": 600, "log10_per_second": {"r²SCAN+rVV10": -0.4, "CCSD(T) on a cluster": -2.0, "HSE06-D3(BJ)": -2.3, "rev-vdW-DF2": -0.7, "RPBE": -3.6, "ωB97M-V": -1.5}, "spread_in_decades": 1.9}]}, {"of": "From the path's start over saddle 2. The molecule can desorb instead, so this doesn't rank gases by how readily they react.", "rates": [{"celsius": 25, "log10_per_second": {"r²SCAN+rVV10": -5.0, "CCSD(T) on a cluster": -8.5, "HSE06-D3(BJ)": -8.5, "rev-vdW-DF2": -4.5, "RPBE": null, "ωB97M-V": -7.8}, "spread_in_decades": 4.0}, {"celsius": 250, "log10_per_second": {"r²SCAN+rVV10": 2.5, "CCSD(T) on a cluster": 0.5, "HSE06-D3(BJ)": 0.5, "rev-vdW-DF2": 2.8, "RPBE": null, "ωB97M-V": 1.0}, "spread_in_decades": 2.3}, {"celsius": 600, "log10_per_second": {"r²SCAN+rVV10": 6.5, "CCSD(T) on a cluster": 5.4, "HSE06-D3(BJ)": 5.4, "rev-vdW-DF2": 6.7, "RPBE": null, "ωB97M-V": 5.6}, "spread_in_decades": 1.3}]}, {"of": "Backwards from the path's end over saddle 2.", "rates": [{"celsius": 25, "log10_per_second": {"r²SCAN+rVV10": -15.2, "CCSD(T) on a cluster": -19.3, "HSE06-D3(BJ)": -16.1, "rev-vdW-DF2": -11.9, "RPBE": -13.3, "ωB97M-V": -18.2}, "spread_in_decades": 7.4}, {"celsius": 250, "log10_per_second": {"r²SCAN+rVV10": -3.0, "CCSD(T) on a cluster": -5.3, "HSE06-D3(BJ)": -3.5, "rev-vdW-DF2": -1.1, "RPBE": -1.9, "ωB97M-V": -4.7}, "spread_in_decades": 4.2}, {"celsius": 600, "log10_per_second": {"r²SCAN+rVV10": 3.5, "CCSD(T) on a cluster": 2.1, "HSE06-D3(BJ)": 3.2, "rev-vdW-DF2": 4.6, "RPBE": 4.2, "ωB97M-V": 2.5}, "spread_in_decades": 2.5}]}]}, "notes": ["Where two minima follow each other on the path, the saddle between them wasn't located. They can differ in conformation or in bonding.", "No saddle was located between intermediate 1 and intermediate 2. But a chain of 52 DFT points joins them, in steps of at most 0.45 Å for an atom and 0.15 Å for a bond, and in r²SCAN+rVV10 its top lies at +0.28 eV, against +0.63 eV for saddle 2.", "A separate search over sites and conformers found no product of this equation alone that lies more than 0.05 eV below this path's."], "states": {"about": "All of these are r²SCAN+rVV10's, unless a key names another method. An atom's number is its place in the cell, and a bonded neighbour is any atom within about 1.3 times the sum of the covalent radii, which at a saddle can be a mere contact. Energies count from the surface before the step, with any arriving gas far away. An imaginary wavenumber is from DFT's curvature along a direction that the optimiser's model gave, so its size is a lower limit. Stiff vibrations are the harmonic ones above 1300 cm⁻¹, of the atoms around the reacting bonds alone. Bader's charges are left out where their basins were doubtful, and on a slab with covalent bonds between like atoms, where their signs can mislead. Löwdin's are on another scale, and are too positive by the electrons that their orbitals miss, as their mean shows. A slab's gap and edges are those of the whole thin slab at its k-points, surface states and underside included, so they aren't the material's own. Those points omit Γ, so they can overstate even the slab's gap, and serve only to compare states. Where a molecule has no bound empty level, its LUMO is a state of its box. The dipole is the whole cell's, and is positive where its positive end is on top.", "in_order": [{"state": "the surface before the step", "is": "a minimum", "lengths_Å": {"Si49–Ge41": 2.38}, "bonded_neighbours_Å": {"Ge41": "Si49 2.38, Ge33 2.43, Ge36 2.43, Ge56 2.44", "Si49": "F73 1.59, F81 1.59, Si42 2.34, Ge41 2.38"}, "loewdin_charges_e": {"Ge41": -0.12, "Si49": 1.29, "mean of all atoms": 0.04}, "gap_eV": {"r²SCAN+rVV10": 1.47, "HSE06-D3(BJ)": 1.89}, "band_edges_from_the_vacuum_eV": {"r²SCAN+rVV10": {"highest_filled": -7.02, "lowest_empty": -5.55}, "HSE06-D3(BJ)": {"highest_filled": -7.37, "lowest_empty": -5.48}}, "dipole_e_Å": -1.4}, {"state": "the arriving gas", "is": "a molecule of HF", "lengths_Å": {"F83–H84": 0.92}, "stiff_vibrations_per_cm": [4095], "bonded_neighbours_Å": {"F83": "H84 0.92", "H84": "F83 0.92"}, "loewdin_charges_e": {"F83": -0.46, "H84": 0.53, "mean of all atoms": 0.04}, "homo_lumo_gap_eV": {"r²SCAN+rVV10": 9.73, "HSE06-D3(BJ)": 10.74}}, {"state": "the path's start", "is": "a minimum", "energy_eV": -0.54, "lengths_Å": {"Si49–F83": 3.43, "Ge41–H84": 3.24, "F83–H84": 0.95, "Si49–Ge41": 2.38}, "stiff_vibrations_per_cm": [3567], "bonded_neighbours_Å": {"Ge41": "Si49 2.38, Ge33 2.43, Ge36 2.43, Ge56 2.44", "Si49": "F81 1.58, F73 1.59, Si42 2.34, Ge41 2.38", "F83": "H84 0.95", "H84": "F83 0.95"}, "loewdin_charges_e": {"Ge41": -0.08, "Si49": 1.29, "F83": -0.47, "H84": 0.49, "mean of all atoms": 0.04}, "gap_eV": {"r²SCAN+rVV10": 1.48, "HSE06-D3(BJ)": 1.9}, "dipole_e_Å": -1.3}, {"state": "saddle 1", "is": "a saddle", "energy_eV": -0.06, "lengths_Å": {"Si49–F83": 1.82, "Ge41–H84": 2.93, "F83–H84": 1.14, "Si49–Ge41": 2.48}, "angles_deg": {"H84–F83–Si49": 133, "Ge41–Si49–F83": 86, "F83–H84–Ge41": 81, "Si49–Ge41–H84": 60}, "imaginary_wavenumber_per_cm": 157, "stiff_vibrations_per_cm": [1466], "bonded_neighbours_Å": {"Ge41": "Ge56 2.43, Ge36 2.43, Ge33 2.45, Si49 2.48", "Si49": "F81 1.59, F73 1.61, F83 1.82, Si42 2.48, Ge41 2.48", "F83": "H84 1.14, Si49 1.82", "H84": "F83 1.14, F80 1.15"}, "loewdin_charges_e": {"Ge41": -0.09, "Si49": 1.44, "F83": -0.41, "H84": 0.47, "mean of all atoms": 0.04}, "gap_eV": {"r²SCAN+rVV10": 1.33, "HSE06-D3(BJ)": 1.73}, "dipole_e_Å": -1.21, "other_bonds_since_the_reactants": "F80–H84 formed"}, {"state": "intermediate 1", "is": "a minimum", "energy_eV": -0.06, "lengths_Å": {"Si49–F83": 1.73, "Ge41–H84": 2.98, "F83–H84": 1.31, "Si49–Ge41": 2.51}, "other_bonds_since_the_reactants": "F80–H84 formed"}, {"state": "intermediate 2", "is": "a minimum", "energy_eV": -0.08, "lengths_Å": {"Si49–F83": 1.59, "Ge41–H84": 4.52, "F83–H84": 5.51, "Si49–Ge41": 3.36}, "other_bonds_since_the_reactants": "F80–H84 formed, and Ge56–F80 parted"}, {"state": "saddle 2", "is": "a saddle", "energy_eV": 0.63, "lengths_Å": {"Si49–F83": 1.59, "Ge41–H84": 1.82, "F83–H84": 2.65, "Si49–Ge41": 3.52}, "angles_deg": {"H84–F83–Si49": 99, "Ge41–Si49–F83": 57, "F83–H84–Ge41": 81, "Si49–Ge41–H84": 68}, "imaginary_wavenumber_per_cm": 1122, "bonded_neighbours_Å": {"Ge41": "H84 1.82, Ge36 2.42, Ge56 2.42, Ge33 2.44", "Si49": "F81 1.56, F73 1.58, F83 1.59, Si42 2.34", "F83": "Si49 1.59", "H84": "F80 1.24, Ge41 1.82"}, "loewdin_charges_e": {"Ge41": -0.16, "Si49": 1.7, "F83": -0.46, "H84": 0.29, "mean of all atoms": 0.04}, "gap_eV": {"r²SCAN+rVV10": 1.33, "HSE06-D3(BJ)": 1.72}, "dipole_e_Å": -1.28, "other_bonds_since_the_reactants": "F80–H84 formed"}, {"state": "the path's end", "is": "a minimum", "energy_eV": -1.11, "lengths_Å": {"Si49–F83": 1.59, "Ge41–H84": 1.53, "F83–H84": 2.39, "Si49–Ge41": 3.76}, "stiff_vibrations_per_cm": [2070], "bonded_neighbours_Å": {"Ge41": "H84 1.53, Ge36 2.40, Ge56 2.41, Ge33 2.43", "Si49": "F81 1.56, F73 1.58, F83 1.59, Si42 2.34", "F83": "Si49 1.59", "H84": "Ge41 1.53"}, "loewdin_charges_e": {"Ge41": 0.09, "Si49": 1.7, "F83": -0.47, "H84": -0.05, "mean of all atoms": 0.04}, "gap_eV": {"r²SCAN+rVV10": 1.57, "HSE06-D3(BJ)": 1.99}, "dipole_e_Å": -1.41}]}, "structures": {"about": "Positions in Å of the reacting groups and the atoms that hold them, with the vacuum along +z. The minima and saddles are r²SCAN+rVV10's. The slab is periodic in its plane, so two bonded atoms may be printed a cell apart.", "the path's start": "Ge33 2.69 5.48 12.58; Ge36 5.56 2.82 12.43; Ge41 4.17 4.12 13.95; Si42 6.96 6.90 13.79; Si49 5.50 5.68 15.16; Ge56 3.27 2.15 15.07; F73 4.55 6.77 15.82; F80 2.76 2.60 16.72; F81 6.29 4.93 16.32; F83 2.31 5.02 16.20; H84 2.38 4.18 16.64", "saddle 1": "Ge33 2.74 5.47 12.59; Ge36 5.60 2.80 12.39; Ge41 4.32 4.17 13.94; Si42 6.86 6.79 13.94; Si49 5.37 5.69 15.60; Ge56 3.32 2.18 14.91; F73 4.19 6.79 15.57; F80 3.12 2.88 16.70; F81 6.33 6.16 16.77; F83 4.53 4.67 16.85; H84 3.81 3.78 16.80", "saddle 2": "Ge33 2.77 5.44 12.60; Ge36 5.60 2.79 12.41; Ge41 4.34 4.15 13.96; Si42 6.94 6.94 13.89; Si49 5.65 6.81 15.84; Ge56 3.31 2.12 14.79; F73 5.71 8.32 16.32; F80 3.41 3.15 16.45; F81 6.14 5.86 16.98; F83 4.10 6.58 15.63; H84 4.07 3.92 15.74", "the path's end": "Ge33 2.76 5.50 12.59; Ge36 5.54 2.73 12.35; Ge41 4.19 4.01 13.88; Si42 6.97 6.99 13.90; Si49 5.67 6.86 15.84; Ge56 3.26 2.16 15.11; F73 5.67 8.37 16.31; F80 2.76 2.61 16.72; F81 6.16 5.93 17.00; F83 4.13 6.55 15.59; H84 5.31 4.68 14.69"}, "run_times": ["r²SCAN+rVV10 relaxation, with the learned potential PET-MAD choosing the steps, 10 runs (80 to 84 atoms): 42 to 149 s each on 16 vCPUs (AMD EPYC, Intel Xeon, Intel Xeon 6975P-C).", "r²SCAN+rVV10 single point, with a search for lower electronic states, 17 runs (80 to 84 atoms): 64 to 254 s each on 16 vCPUs (AMD EPYC, AMD EPYC 9755, Intel Xeon, Intel Xeon 6975P-C).", "search for the lowest product with the learned potential PET-MAD and D3(BJ), 2 runs (82 to 84 atoms): 128 to 338 s each on 16 vCPUs (AMD EPYC).", "r²SCAN+rVV10 relaxation of a molecule in the DFT code, with the learned potential PET-MAD choosing the steps, 2 runs (2 atoms): 11 to 16 s each on 8 vCPUs (AMD EPYC).", "r²SCAN+rVV10 single point of a molecule in the DFT code, with a search for lower electronic states, 2 runs (2 atoms): 17 to 18 s each on 8 vCPUs (AMD EPYC).", "relaxations with the learned potential PET-MAD and D3(BJ) (82 atoms): 138 s on 8 vCPUs (AMD EPYC).", "search for the step's paths with the learned potential PET-MAD and D3(BJ) (84 atoms): 1,980 s on 16 vCPUs (AMD EPYC).", "starts for a second search with the learned potential PET-MAD and D3(BJ) (84 atoms): 342 s on 8 vCPUs (AMD EPYC).", "searches for saddles and their ends with a learned potential, and not DFT (84 atoms): 70 s on one shared H100.", "single points on a second search's paths with the learned potential PET-MAD and D3(BJ) (84 atoms): 28 s on 4 vCPUs (Intel Xeon).", "r²SCAN+rVV10 search for saddles and their ends in the DFT code, with the learned potential PET-MAD choosing the steps (84 atoms): 916 s on 16 vCPUs (AMD EPYC).", "first guesses at the step's saddles with the learned potential PET-MAD and D3(BJ) (84 atoms): 293 s on 16 vCPUs (AMD EPYC).", "relaxations with a learned potential, and not DFT (84 atoms): 39 s on one shared H100.", "checks of the proposed structures with the learned potential PET-MAD and D3(BJ) (84 atoms): 14 s on 8 vCPUs (AMD EPYC).", "rev-vdW-DF2 single point of a molecule in the DFT code, with a search for lower electronic states (2 atoms): 9 s on 8 vCPUs (AMD EPYC).", "RPBE single point of a molecule in the DFT code, with a search for lower electronic states (2 atoms): 6 s on 8 vCPUs (AMD EPYC).", "HSE06-D3(BJ) single point of a molecule in the DFT code, with a search for lower electronic states (2 atoms): 12 s on 8 vCPUs (AMD EPYC).", "ωB97M-V single point of a molecule in the DFT code, with a search for lower electronic states (2 atoms): 30 s on 8 vCPUs (AMD EPYC).", "rev-vdW-DF2 single point, with a search for lower electronic states (82 atoms): 79 s on 16 vCPUs (Intel Xeon).", "RPBE single point, with a search for lower electronic states (82 atoms): 68 s on 16 vCPUs (AMD EPYC).", "HSE06-D3(BJ) single point, with a search for lower electronic states (82 atoms): 19 s on one H200.", "ωB97M-V single point, with a search for lower electronic states (82 atoms): 56 s on one H200.", "rev-vdW-DF2 single points on 3 structures in the DFT code, with a search for lower electronic states (84 atoms): 585 s on 16 vCPUs (Intel Xeon).", "RPBE single points on 3 structures in the DFT code, with a search for lower electronic states (84 atoms): 173 s on 16 vCPUs (AMD EPYC).", "HSE06-D3(BJ) single points on 3 structures in the DFT code, with a search for lower electronic states (84 atoms): 55 s on one H200.", "ωB97M-V single points on 3 structures in the DFT code, with a search for lower electronic states (84 atoms): 160 s on one H200.", "r²SCAN+rVV10 force constants by finite differences in the DFT code, 9 runs (82 to 84 atoms): 664 to 1,833 s each on 16 vCPUs (AMD EPYC, AMD EPYC 9755, Intel Xeon, Intel Xeon 6975P-C).", "r²SCAN+rVV10 force constants by finite differences in the DFT code (2 atoms): 25 s on 8 vCPUs (AMD EPYC).", "r²SCAN+rVV10 search for a saddle and its ends in the DFT code, with the learned potential PET-MAD choosing the steps, 2 runs (84 atoms): 583 to 664 s each on 16 vCPUs (Intel Xeon 6975P-C).", "r²SCAN+rVV10 chain of points between two minima in the DFT code, with the learned potential PET-MAD choosing the steps (84 atoms): 3,580 s on 16 vCPUs (AMD EPYC 9755).", "rev-vdW-DF2 single points on 4 structures in the DFT code, with a search for lower electronic states (84 atoms): 759 s on 16 vCPUs (Intel Xeon Platinum 8375C).", "RPBE single points on 4 structures in the DFT code, with a search for lower electronic states (84 atoms): 475 s on 16 vCPUs (AMD EPYC 9755).", "HSE06-D3(BJ) single points on 4 structures in the DFT code, with a search for lower electronic states (84 atoms): 81 s on one H100.", "ωB97M-V single points on 4 structures in the DFT code, with a search for lower electronic states (84 atoms): 230 s on one H100.", "single points of a molecule or a capped cluster in HSE06-D3(BJ), ωB97M-V, r²SCAN+rVV10, in a triple-zeta basis, in the DFT code, 6 runs (2 to 22 atoms): 3 to 67 s each on 8 vCPUs (AMD EPYC, AMD EPYC 9755).", "CCSD(T) of a molecule or a capped cluster in a triple-zeta basis, with MP2 in a quadruple-zeta one, in the DFT code, 5 runs (20 to 22 atoms): 132 to 184 s each on 32 vCPUs (AMD EPYC 9755).", "CCSD(T) of a molecule or a capped cluster in a triple-zeta basis, with MP2 in a quadruple-zeta one, in the DFT code (2 atoms): 4 s on 8 vCPUs (AMD EPYC)."]}